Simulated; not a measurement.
{"formula": "Cu2MgSiS4", "space_group": "I-42m", "property": "point defect", "of": {"defect": "Mn on Mg's site"}, "method": {"name": "HSE06 supercell at one k-point, with the atoms held where r²SCAN left them after a search in PBEsol, and corrected for its size", "program": "VASP 6.6.1, with our DFT code for the band gap and the permittivities, and pydefect 0.10.1 for the correction", "known_error": "Twelve levels of V to Ni in five semiconductors, none an oxide or halide, lay 0.2 eV too near the valence band on average and up to 0.75."}, "notes": ["VASP then ran HSE06 on four of the defect's structures and on the perfect cell, with the atoms held. Those are the states that were stable in r²SCAN or might become so, with any other spin that lay lowest in PBEsol but that neither of the two could hold, and the hybrid hasn't tested any other charge. The valence-band top is the perfect cell's highest level, moved by r²SCAN's step from its k-point to the true top, and the gap of 3.0 eV is HSE06's by our DFT code.", "Where Mn has a partly filled d or f shell, its levels are less sure, since its structures and spins come from semilocal functionals, and a hybrid too can misplace such a shell.", "Only the nearest neighbours are listed, so longer bonds may be left out.", "The remaining notes are on the crystal's structure and ground state.", "r²SCAN puts Cu's and Ag's filled d levels too high, so such a compound's gap is typically 0.6 to 1.1 eV too narrow, and can close."], "caution": "Some of these results are doubtful; see the notes after them.", "structure": {"cell": {"a": 5.391, "c": 10.228}, "sites": [["Cu", "4d", 0, 0.5, 0.25], ["Mg", "2a", 0, 0, 0], ["Si", "2b", 0, 0, 0.5], ["S", "8i", 0.2249, 0.2249, 0.3742]], "relaxed_in": "r²SCAN", "starting_structure": "a calculated one from the Open Quantum Materials Database"}, "values": {"host_band_gap_eV": 2.98, "stable_charges": [0], "transition_levels": []}, "ground_state": {"method": "r²SCAN", "program": "our DFT code", "energy_above_hull_meV_per_atom": 3, "magnetic_order": "none"}, "notes_on_the_results": {"notes": ["Charges from +3 to −3 were calculated, in a supercell of 48 atoms whose images lie 9.9 Å apart. There, at one mean-value k-point, away from Γ, VASP relaxed 35 defect structures with PBEsol, and then, with r²SCAN, the best at each charge that the defect held. A relaxation stops, often at its first step in the second functional, once it is predicted to gain under 4 meV more in the first or 8 meV in the second, and that gain is counted. One that runs out of steps may have up to 50 meV left. The size correction (after Kumagai and Oba) uses a static permittivity of 8.2.", "The defect is neutral at every Fermi level, with no level found in the gap. No positive state was found to be stable in the gap. No negative state was found to be stable in the gap (though the crossing (0/−1) lies only 0.20 eV inside the conduction band).", "Counting from the valence-band top, the study from r²SCAN's energies, in the same gap, has (0/−1) at 2.94 eV.", "At a charge of 0, with five unpaired electrons and 97% of the atoms' spin on one Mn, it has 4 S at 2.45 Å, where Mg had 4 S at 2.46 Å.", "In HSE06 some of the charge is in a band at a charge of +3 and +1, so those are left out.", "HSE06 often makes so wide a gap too narrow, by a few tenths of an eV or, in the widest, by over 2 eV, so levels may lie further from one edge or both than is given, and one just inside the true gap may be missed."]}, "run_times": {"this_property": ["Our DFT code, r²SCAN single point (8 atoms, 75 k-points): 7 s on 4 vCPUs (Intel Xeon).", "Our DFT code, HSE06 single point with band energies (8 atoms, 75 k-points, bands at 4 k-points): 22 s on 16 vCPUs (Intel Xeon).", "Our DFT code, r²SCAN single point with band energies (8 atoms, 147 k-points, bands at 4 k-points): 7 s on 4 vCPUs (Intel Xeon).", "Our DFT code, r²SCAN DFPT Γ-point phonons, permittivity and Born charges with their ground state (8 atoms, 5×5×5 k-mesh, further k-points of its own for the field's response): 21 s on 16 vCPUs (AMD EPYC).", "pydefect, finite-size charge corrections, 43 runs: 2 to 3 s each on 4 vCPUs, summing to 97 s.", "Its runs, timed or not, include those on the perfect crystal, and the semilocal search for the defect's structures."]}}